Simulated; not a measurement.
{"formula": "InSnSb", "space_group": "P6_3mc", "property": "optical response and colour of a metal", "method": {"name": "r²SCAN+rVV10", "program": "dft", "known_error": "In our tests on 21 metals, its reflectance near 633 nm missed the measured one by 4 percentage points in the median, but by 19 to 28 in copper, TiN and AuAl₂, and in an earlier test by 38 in VN."}, "notes": ["The spectrum is that of independent particles, without local fields or spin–orbit coupling. The free electrons' damping isn't calculated, but taken as 0.1 eV. The transitions between bands are smeared by 0.1 eV, and their lifetimes, which would smooth peaks and dips, are left out.", "A reflectance is a flat surface's at normal incidence, and the colour is that of its mirror reflection in daylight. They and ε are means over polarisations. The film is free-standing and has that mean ε, and the sunlight is AM1.5G. The sphere is far smaller than the wavelength, and a value for a range is a mean over photon energy.", "The lowest plasmon is taken as the first energy at which ε₁ rises through zero with an ε₂ under 2, or under 5 if that zero is sharp. The strongest peak of energy loss can lie far higher. Over 8 eV ε₁ often grazes zero, so the plasmon can be many eV wide, and another zero could have counted. Its energy hasn't been tested against measurement."], "values": {"unscreened_plasma_energy_of_free_electrons_eV": 5.11, "least_unscreened_plasma_energy_over_polarisations_eV": 4.88, "polarisation_of_plasmon_and_onset": "along c", "lowest_plasmon_eV": 13.44, "interband_onset_eV": null, "reflectance_percent": {"450 nm": 72, "550 nm": 72, "633 nm": 75, "650 nm": 76}, "permittivity_at_633_nm": {"ε1": -23, "ε2": 30}, "interband_ε2": {"0.5 eV": 46, "0.75 eV": 27, "1 eV": 54, "1.25 eV": 74, "1.5 eV": 64, "2 eV": 28, "3 eV": 14, "5 eV": 4.0}, "plasmonic_quality_−ε1/ε2_at_633_nm": 0.77, "colour_CIELAB": {"L*": 88, "a*": 1, "b*": 0, "C*": 1}, "sunlight_absorbed_by_an_opaque_piece_percent": 29, "daylight_through_a_10_nm_film_percent": 13, "width_of_hyperbolic_range_eV": 0.0, "absorption_of_a_small_sphere_in_water_um2_per_um3": {"400 to 700 nm": 8.9, "700 to 1350 nm": 2.1}, "mean_interband_ε2_from_800_to_2500_nm": 53}, "structure": {"cell": {"a": 4.259, "c": 11.133}, "sites": [["In", "2b", "1/3", "2/3", 0], ["Sn", "2b", "1/3", "2/3", 0.3216], ["Sb", "2a", 0, 0, 0.1685]], "relaxed_in": "r²SCAN+rVV10", "starting_structure": "a calculated one from the Alexandria database"}, "ground_state": {"method": "r²SCAN+rVV10", "program": "dft", "energy_above_hull_meV_per_atom": 125, "magnetic_order": "none"}, "notes_on_the_results": {"notes": ["The free electrons' plasma energy is 5.11 eV (4.9 across c and 5.5 along c). The plasmon is given for light polarised along c, where the crystal conducts best. That polarisation's ε₁ first rises through zero at 0.77 eV, but with an ε₂ of 45 that is too damped to count as a plasmon. The lowest zero that is sharp, or has little loss, is the plasmon at 13.44 eV.", "Up to 8 eV, the mean ε₂ of the transitions between bands has local peaks of 50 at 0.6 eV and 76 at 1.3 eV. For light polarised along c, the ε₂ of the transitions between bands is already over 1 at 0.3 eV, the lowest energy that is looked at, so no onset is given. A clear window, in which it stays under 1 just above the plasmon, is looked for only where the plasmon lies under 5 eV.", "At 633 nm, depending on the polarisation, it reflects 72% across c and 81% along c, a contrast of 8 points by the unrounded values.", "The absorption of a small sphere of it in water has no strong, clear peak between 0.5 and 5 eV, but rises to 99 μm² per μm³ by 5 eV. The sphere's plasmon needs ε₁ near −3.5 and a small ε₂.", "From 1.28 eV to 1.50 eV, ε₁ is negative for one polarisation and positive for another. But to count as hyperbolic it has to be larger in size than ε₂ in both, and no such range is 0.05 eV wide. Within that stretch it comes nearest at 1.34 eV, where ε is 11 + 62i across c and −20 + 106i along c."]}, "run_times": {"this_property": ["r²SCAN+rVV10 single point with independent-particle optics (6 atoms, 400 k-points, 93 bands, k·p interpolation between the k-points): 81 s on 4 vCPUs (AMD EPYC)."]}}